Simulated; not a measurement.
{"formula": "MnFe2P", "space_group": "I-4", "property": "band gap", "method": {"name": "HSE06, without phonons or spin–orbit coupling", "program": "dft", "known_error": "In our tests HSE06 closed several narrow gaps, of up to 0.3 eV, and an optical one of 0.75 eV. A zero can also be false where the real crystal has a lower symmetry."}, "notes": ["The run keeps the crystal's symmetry, so it could miss a gap that needs orbitals or charges to order.", "The remaining notes are on the crystal's structure and ground state.", "r²SCAN puts the magnetic metals Cr, Fe and Co too low in energy beside many of their compounds, so one that has been made can seem unstable, most of all where that element is among its competing phases.", "r²SCAN can give a metal moments that are too large, or that the real one lacks, and can choose the wrong order."], "values": {"band_gap_eV": 0.0}, "structure": {"cell": {"a": 9.123, "c": 4.529}, "sites": [["Mn", "8g", 0.183, 0.2145, 0.2411], ["Fe", "8g", 0.0176, 0.6403, 0.9897], ["Fe", "8g", 0.0833, 0.099, 0.7598], ["P", "8g", 0.0308, 0.708, 0.4878]], "relaxed_in": "r²SCAN", "starting_structure": "a calculated one from the Alexandria database"}, "ground_state": {"method": "r²SCAN", "program": "dft", "energy_above_hull_meV_per_atom": 109, "band_gap_eV": 0.0, "magnetic_order": "ferromagnetic"}, "notes_on_the_results": {"notes": ["Neither spin has a gap at the Fermi level in HSE06."]}, "run_times": {"this_property": ["HSE06 single point with band energies (16 atoms, 81 k-points, bands at 13 k-points, spin-polarised): 6.8 min on 16 vCPUs (Intel Xeon).", "HSE06 single point (16 atoms, 81 k-points, spin-polarised): 3.1 min on 16 vCPUs (Intel Xeon).", "Together these used 2.6 vCPU-hours."]}}